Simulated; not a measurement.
{"formula": "Mo3Al2Si4", "space_group": "C2", "property": "optical response and colour of a metal", "method": {"name": "r²SCAN", "program": "dft", "known_error": "In our tests on 21 metals, its reflectance near 633 nm missed the measured one by 4 percentage points in the median, but by 19 to 28 in copper, TiN and AuAl₂, and in an earlier test by 38 in VN."}, "notes": ["The spectrum is that of independent particles, without local fields or spin–orbit coupling. The free electrons' damping isn't calculated, but taken as 0.1 eV. The transitions between bands are smeared by 0.1 eV, and their lifetimes, which would smooth peaks and dips, are left out.", "A reflectance is a flat surface's at normal incidence, and the colour is that of its mirror reflection in daylight. They and ε are means over polarisations. The film is free-standing and has that mean ε, and the sunlight is AM1.5G. The sphere is far smaller than the wavelength, and a value for a range is a mean over photon energy.", "The lowest plasmon is taken as the first energy at which ε₁ rises through zero with an ε₂ under 2, or under 5 if that zero is sharp. The strongest peak of energy loss can lie far higher. Over 8 eV ε₁ often grazes zero, so the plasmon can be many eV wide, and another zero could have counted. Its energy hasn't been tested against measurement."], "structure": {"cell": {"a": 4.682, "b": 8.15, "c": 6.544, "beta": 90.12}, "sites": [["Mo", "2a", 0, 0, 0], ["Mo", "4c", 0.2488, 0.7456, 0.3237], ["Al", "4c", 0.2428, 0.4155, 0.3389], ["Si", "2a", 0, 0.3403, 0], ["Si", "2a", 0, 0.6576, 0], ["Si", "4c", 0.2469, 0.5824, 0.6681]], "relaxed_in": "r²SCAN", "starting_structure": "a calculated one from the Materials Project"}, "values": {"unscreened_plasma_energy_of_free_electrons_eV": 2.66, "least_unscreened_plasma_energy_over_polarisations_eV": 1.98, "polarisation_of_plasmon_and_onset": "in the direction in which the crystal conducts best", "lowest_plasmon_eV": 21.37, "interband_onset_eV": null, "reflectance_percent": {"450 nm": 47, "550 nm": 46, "633 nm": 46, "650 nm": 46}, "permittivity_at_633_nm": {"ε1": 18, "ε2": 15}, "interband_ε2": {"0.5 eV": 25, "0.75 eV": 12, "1 eV": 6.8, "1.25 eV": 7.4, "1.5 eV": 10, "2 eV": 15, "3 eV": 18, "5 eV": 20}, "colour_CIELAB": {"L*": 74, "a*": 0, "b*": -1, "C*": 1}, "sunlight_absorbed_by_an_opaque_piece_percent": 55, "daylight_through_a_10_nm_film_percent": 23, "width_of_hyperbolic_range_eV": 0.0, "absorption_of_a_small_sphere_in_water_um2_per_um3": {"400 to 700 nm": 6.8, "700 to 1350 nm": 2.6}, "mean_interband_ε2_from_800_to_2500_nm": 11}, "ground_state": {"method": "r²SCAN", "program": "dft", "energy_above_hull_meV_per_atom": 2, "magnetic_order": "none"}, "notes_on_the_results": {"notes": ["The free electrons' plasma energy is 2.66 eV (3.5 along c, 2.2 along b and 2.0 along a). The plasmon is given for light polarised in the direction in which the crystal conducts best. That polarisation's ε₁ first rises through zero at 0.88 eV, but with an ε₂ of 5.5 that is too damped to count as a plasmon. The lowest zero that is sharp, or has little loss, is the plasmon at 21.37 eV.", "Up to 8 eV, the mean ε₂ of the transitions between bands has a local peak of 22 at 5.6 eV. For light polarised in the direction in which the crystal conducts best, the ε₂ of the transitions between bands is already over 1 at 0.3 eV, the lowest energy that is looked at, so no onset is given. A clear window, in which it stays under 1 just above the plasmon, is looked for only where the plasmon lies under 5 eV.", "At 633 nm, depending on the polarisation, the reflectance runs from 45 to 47%, a contrast of 2 points.", "Between 0.5 and 5 eV, a small sphere of it in water absorbs with its most prominent peak at 0.85 eV, where its cross-section for each volume is 6.7 μm² per μm³ and ε is −2.1 + 6.2i for the polarisation that absorbs most. By 5 eV that cross-section has risen further, to 22. The sphere's plasmon needs ε₁ near −3.5 and a small ε₂.", "From 0.3 eV, the lowest energy that is looked at, to 0.88 eV, ε₁ is negative for one polarisation and positive for another, and that is the widest of several such stretches. But to count as hyperbolic it has to be larger in size than ε₂ in both, and no such range is 0.05 eV wide. Within that stretch it comes nearest at 0.80 eV, where ε is −5.8 + 7.6i along c and 10 + 14i along a."]}, "run_times": {"this_property": ["r²SCAN single point with independent-particle optics (9 atoms, 480 k-points, 55 empty bands, k·p interpolation between the k-points): 40 min on 4 vCPUs (AMD EPYC)."]}}